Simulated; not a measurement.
{"formula": "Y2IrPdIn4", "space_group": "Amm2", "property": "Bader charges", "method": {"name": "r²SCAN, with Bader's analysis of the density", "program": "our DFT code", "known_error": "In our tests on over 100 crystals, our DFT code's and VASP's mean charges of an element differed by 0.01 e in the median, and by about 0.3 e at most, in perchlorates, where our DFT code's match a calculation with all the electrons."}, "notes": ["Sites are numbered by element in the order of the structure's list, and are given only where an element's atoms differ by 0.05 e or more.", "A Bader charge is not an oxidation state: in a salt it's usually smaller, and in an alloy it also counts how the atoms share the space.", "Our own script averages the atoms' charges, and gives any maximum of the density on a bond between two like atoms of a non-metal or metalloid to those atoms.", "Electrons between the atoms, as in an electride, count as an atom's unless the density has a maximum there.", "The values leave out spin–orbit coupling."], "values": {"mean_charges_e": {"Y": 1.69, "Ir": -1.75, "Pd": -1.3, "In": -0.08}, "charges_of_unlike_sites_e": {"In1": -0.04, "In2": -0.12}, "mean_basin_volumes_Å3": {"Y": 16.7, "Ir": 26.8, "Pd": 23.4, "In": 22.9}}, "structure": {"cell": {"a": 7.611, "b": 4.411, "c": 10.437}, "sites": [["Y", "2a", 0, 0, 0], ["Y", "2b", 0.5, 0, 0.1442], ["Ir", "2a", 0, 0, 0.2872], ["Pd", "2b", 0.5, 0, 0.8601], ["In", "4c", 0.1995, 0, 0.7136], ["In", "4c", 0.2997, 0, 0.433]], "relaxed_in": "r²SCAN", "starting_structure": "a calculated one from the Open Quantum Materials Database"}, "ground_state": {"method": "r²SCAN", "program": "our DFT code", "energy_above_hull_meV_per_atom": 7, "magnetic_order": "none"}, "run_times": {"this_property": ["Our DFT code, r²SCAN single point with Bader charges (8 atoms, 540 k-points): 50 s on 4 vCPUs (AMD EPYC)."]}}